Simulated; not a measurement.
{"formula": "NbPd5", "space_group": "Cmmm", "property": "Bader charges", "method": {"name": "r²SCAN, with Bader's analysis of the density", "program": "our DFT code", "known_error": "In our tests on over 100 crystals, our DFT code's and VASP's mean charges of an element differed by 0.01 e in the median, and by about 0.3 e at most, in perchlorates, where our DFT code's match a calculation with all the electrons."}, "notes": ["Sites are numbered by element in the order of the structure's list, and are given only where an element's atoms differ by 0.05 e or more.", "A Bader charge is not an oxidation state: in a salt it's usually smaller, and in an alloy it also counts how the atoms share the space.", "Our own script averages the atoms' charges, and gives any maximum of the density on a bond between two like atoms of a non-metal or metalloid to those atoms.", "Electrons between the atoms, as in an electride, count as an atom's unless the density has a maximum there."], "structure": {"cell": {"a": 3.953, "b": 11.651, "c": 3.961}, "sites": [["Nb", "2a", 0, 0, 0], ["Pd", "2c", 0.5, 0, 0.5], ["Pd", "4i", 0, 0.3399, 0], ["Pd", "4j", 0, 0.1642, 0.5]], "relaxed_in": "r²SCAN", "starting_structure": "a calculated one, made by putting other elements into a structure from the Materials Project or the Crystallography Open Database and relaxing it with the learned potential PET-OMat"}, "values": {"mean_charges_e": {"Nb": 1.56, "Pd": -0.31}, "charges_of_unlike_sites_e": {"Pd1": -0.39, "Pd2": -0.3, "Pd3": -0.29}, "mean_basin_volumes_Å3": {"Nb": 12.5, "Pd": 15.8}}, "ground_state": {"method": "r²SCAN", "program": "our DFT code", "energy_above_hull_meV_per_atom": 0, "magnetic_order": "none"}, "run_times": {"this_property": ["Our DFT code, r²SCAN single point with Bader charges (6 atoms, 972 k-points): 21 s on 4 vCPUs (AMD EPYC)."]}}